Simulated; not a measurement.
{"formula": "FeP4O12", "space_group": "P2_1", "property": "relaxed structure and formation energy", "method": {"name": "r²SCAN+U (U = 2.5 eV on Fe)", "program": "dft", "known_error": "On oxides and halides with a U in our tests, it missed measured formation enthalpies by 0.03 eV per atom and volumes by 1% on average. Its competing phases and elements may have used any of our builds. Put on one zero, their energies agreed within 0.13 meV per atom in nine of ten, but about one magnetic run in fifty ended in another state."}, "notes": ["The hull is built from a list of measured and predicted phases of these elements, in the same method. Most of those were relaxed by a learned potential and then loosely by DFT, which in a few left the potential's cell as it was.", "The energies of the metals with a U, and of O₂, F₂ and Cl₂, each have a shift that is fitted to measured formation enthalpies.", "A label such as P1 counts that element's sites, in the structure's order.", "The formation energy is relative to Fe's fitted energy, black P (measured enthalpies usually start from red P or else from white P, which lies higher) and O₂'s fitted energy.", "Its gap is called direct or indirect in the zone of the magnetic cell, which is twice as large as the crystal's primitive cell and folds its bands.", "In our tests on oxides, the gap in r²SCAN with a U missed measured ones by 0.5 eV on average, and was about as often too wide as too narrow.", "r²SCAN+U can choose the wrong magnetic order, or give one to a crystal that really has none."], "caution": "Some of these results are doubtful; see the notes after them.", "structure": {"cell": {"a": 5.271, "b": 13.12, "c": 7.225, "beta": 100.01}, "sites": [["Fe", "2a", 0.0057, -0.0028, 0.01], ["P", "2a", 0.3271, 0.5938, 0.3756], ["P", "2a", 0.3802, 0.9298, 0.3917], ["P", "2a", 0.4784, 0.3639, 0.9641], ["P", "2a", 0.4839, 0.1362, 0.9673], ["O", "2a", 0.1212, 0.5267, 0.2703], ["O", "2a", 0.1263, 0.9586, 0.2757], ["O", "2a", 0.2084, 0.6927, 0.428], ["O", "2a", 0.2216, 0.3739, 1.022], ["O", "2a", 0.2255, 0.1246, 1.0214], ["O", "2a", 0.2947, 0.5754, 0.9319], ["O", "2a", 0.3027, 0.9266, 0.938], ["O", "2a", 0.3959, 0.865, 0.5616], ["O", "2a", 0.4239, 0.7503, 0.0111], ["O", "2a", 0.4771, 0.5382, 0.553], ["O", "2a", 0.4401, 0.3811, 0.7424], ["O", "2a", 0.4526, 0.1164, 0.7443]], "relaxed_in": "r²SCAN+U (U = 2.5 eV on Fe)", "before_relaxation": {"source": "a calculated one from the Materials Project", "space_group": "P2_1", "cell": {"a": 5.266, "b": 13.605, "c": 7.482, "beta": 98.66}, "sites": [["Fe", "2a", 0.0071, 0, 0.0133], ["P", "2a", 0.2918, 0.5848, 0.3743], ["P", "2a", 0.3617, 0.9406, 0.3981], ["P", "2a", 0.4803, 0.363, 0.938], ["P", "2a", 0.4871, 0.1385, 0.9475], ["O", "2a", 0.115, 0.5129, 0.2613], ["O", "2a", 0.1332, 0.9845, 0.2778], ["O", "2a", 0.1468, 0.6724, 0.4311], ["O", "2a", 0.2146, 0.3781, 0.9843], ["O", "2a", 0.2213, 0.1234, 0.9919], ["O", "2a", 0.2937, 0.5827, 0.946], ["O", "2a", 0.3037, 0.922, 0.9605], ["O", "2a", 0.3274, 0.8842, 0.5632], ["O", "2a", 0.4364, 0.7511, 0.0314], ["O", "2a", 0.4425, 0.5327, 0.5471], ["O", "2a", 0.4694, 0.3762, 0.7234], ["O", "2a", 0.4785, 0.118, 0.733]]}}, "values": {"formation_energy_eV_per_atom": -2.125, "energy_above_hull_meV_per_atom": 93, "band_gap_eV": 0.69, "gap_is_direct": false, "least_direct_gap_eV": 0.71, "density_g_per_cm3": 2.51, "volume_Å3_per_atom": 14.47, "magnetic_order": "antiferromagnetic", "kind_of_order_is_decided_in_this_method": true, "net_moment_μB_per_formula_unit": 0.0, "dimensions_of_bonding": 3, "is_polar": true, "nearest_neighbours_Å": {"P–O": 1.48, "Fe–O": 1.96}, "neighbours": {"Fe": "6 O at 1.96 to 2.06 Å [FeO₆ octahedron, angles 86 to 95°]", "P1, P2, P3 and P4": "4 O at 1.48 to 1.63 Å", "O1, O2, O4, O5, O6 and O7": "1 P at 1.49 to 1.50 Å and 1 Fe at 1.96 to 2.06 Å (P–O–Fe 126 to 139°)", "O3 and O8": "1 P at 1.48 to 1.52 Å", "O9, O10, O11 and O12": "2 P at 1.56 to 1.63 Å (128 to 143° apart)"}, "lowest_mixture_of_other_formulas": [{"formula": "FeP3O9", "space_group": "Cc", "share_of_atoms": 0.765, "formation_energy_eV_per_atom": -2.302, "structure_is_from": "the Materials Project"}, {"formula": "P2O5", "space_group": "Pnma", "share_of_atoms": 0.206, "formation_energy_eV_per_atom": -2.224, "structure_is_from": "the Materials Project"}, {"formula": "O2", "share_of_atoms": 0.029}], "energy_above_that_mixture_meV_per_atom": 93}, "notes_on_the_results": {"notes": ["DFT reaches this structure both by itself and after a learned potential has taken the relaxation's first steps. No distortion of lower symmetry was looked for, except any that an order of spins or orbitals brings, so the crystal may be unstable against one.", "The crystal's relaxation moved far from the starting structure.", "Through its 6 O, Fe shares corners with 6 P. Through their 4 O, P1 and P2 each share corners with 1 Fe and 2 P (P–O–P 128 to 139°). Through their 4 O, P3 and P4 each share corners with 2 Fe and 2 P (P–O–P 128 to 143°).", "No other structure of this formula was found to lie lower.", "Occupations of the d shells' natural orbitals, out of 1 for each spin, with U = 2.5 eV on Fe: Fe, majority 1.00 × 2, 0.99 × 3 and minority 0.22, 0.21, 0.09, 0.08, 0.07."]}, "run_times": {"relaxation_and_ground_state": ["The learned potential PET-OMat, first guess at the structure, which DFT may not use (34 atoms): 18 s on 4 vCPUs (AMD EPYC).", "r²SCAN+U single point, 27 runs: from 18 s (34 atoms, 24 k-points, spin-polarised, light settings) to 1.7 min (68 atoms, 40 k-points, spin-polarised) on 16 vCPUs, summing to 17 min.", "r²SCAN+U single point (34 atoms, 24 k-points, light settings): 54 s on 4 vCPUs (Intel Xeon).", "r²SCAN+U search for the lowest filling of the orbitals, 2 runs (34 atoms, 6 k-points, spin-polarised, light settings): 2.6 to 2.8 min each on 4 vCPUs (Intel Xeon).", "r²SCAN+U relaxation, 4 runs (34 atoms): from 22 s (48 k-points, 2 steps) to 2.5 min (24 k-points, spin-polarised, 17 steps) on 16 vCPUs (Intel Xeon), summing to 6.9 min.", "r²SCAN+U single point with band energies, 2 runs (68 atoms, 40 k-points, spin-polarised): 3.0 min (bands at 20 k-points) and 6.1 min (bands at 79 k-points) on 16 vCPUs (Intel Xeon).", "Together these used 9.3 vCPU-hours."]}}